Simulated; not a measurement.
{"material": "amorphous Zr₅₀Bi₄₀Nb₁₀ oxide", "nominal_atomic_percent": {"Bi": 14.04, "Nb": 3.51, "O": 64.91, "Zr": 17.54}, "how_its_cells_were_made": "The learned potential PET-MAD-S 1.6 cooled 6 melts of about 101 atoms (starting temperature 3600 to 4400 K) at 80 to 97 K/ps, with its pressure corrected to DFT's, to 45% of their starting temperature, and then to 300 K in a few ps. VASP, in r²SCAN+rVV10 without spin, then relaxed each glass's atoms and volume at 0 K. Springs kept the hot anions from pairing. So fast a quench leaves more disorder than a real glass has, and the composition may really crystallise or unmix.", "cells": 6, "density": {"method": "The volume that VASP's r²SCAN+rVV10 gave after the learned potential's quench.", "known_error": "It was 4% from the measured density (root mean square) in 45 oxide glasses and dense films.", "g_per_cm3": 6.79}, "thermal_conductivity": {"method": "Calculated by the harmonic theory of Allen and Feldman, in r²SCAN+rVV10 without spin, by our plane-wave PAW DFT code. That relaxed each cell's atoms again at its volume, to 0.003 eV/Å, and found its force constants by perturbation theory, at 500 eV and Γ. They were interpolated to 4×4×4 wavevectors, with the long-ranged forces of the Born charges. A mode's diffusivity sums its couplings to the others by the heat flux, and we gave that sum's delta function a Gaussian's standard deviation of 0.96 to 1 meV, which is four spacings of the lower half of the modes. The modes have Bose–Einstein statistics, and the structure is frozen at every temperature. Anharmonicity, the long free paths of sound waves, any electrons' heat and a film's interfaces are left out.", "known_error": "It usually reads low, and it failed its check on films. For about 55 bulk oxide glasses at room temperature, it gave a median 0.8 of the measured value, and 0.65 to 1.1 for eight in ten. About a quarter of those were measured as diffusivities, which we multiplied by our own heat capacities. For 19 oxide and nitride films the median was 0.8 too, but that range was 0.5 to 1.6, and it predicted the changes between one laboratory's films no better than assuming none. In–Zn and In–Ga–Zn oxides read 0.45 to 0.75, and no oxide of Hf or Zr could be checked. Other temperatures are nearly unchecked, and the cold values can be much lower still, as Si₃N₄'s was at 100 K.", "numerical_tests": "In tests on three to fourteen oxide cells each, other k-points, a higher cutoff or HSE06 moved the value at 300 K by under 2%. Twice the atoms moved Al₂O₃'s by 2%, and SiO₂'s by −1 ± 8%. VASP's force constants, with our own sum, agreed within 3% in two cells.", "cautions": ["Some of these results are doubtful; see the notes after them."], "at_300_k_w_per_m_k": 0.712, "its_standard_error_over_the_cells": 0.01, "by_cell_at_300_k_w_per_m_k": {"1": 0.737, "2": 0.746, "3": 0.692, "4": 0.739, "5": 0.7, "6": 0.66}, "thermal_diffusivity_at_300_k_mm2_per_s": 0.314, "by_temperature_w_per_m_k": {"100 K": 0.344, "150 K": 0.485, "200 K": 0.589, "250 K": 0.661, "300 K": 0.712, "400 K": 0.774, "500 K": 0.808, "600 K": 0.828}, "notes_on_the_results": {"cautions": ["In cell 5, some interpolated modes away from Γ are imaginary, and are left out."]}}, "minimum_thermal_conductivity": {"method": "Cahill and Pohl's formula, for comparison, with the speeds of sound from Voigt's averages of VASP's r²SCAN+rVV10 elastic constants. For those a learned potential proposed how the ions follow a strain.", "known_error": "For about 75 oxides and nitrides, the value at 300 K was a median 1.0 times the measured one, and 0.7 to 1.6 for eight in ten. Such cells' Young's moduli average about a fifth under the measured ones, so the speeds are probably a tenth low.", "longitudinal_and_transverse_speeds_km_per_s": [4.17, 2.23], "at_300_k_w_per_m_k": 0.75, "at_high_temperature_w_per_m_k": 0.81}, "thermodynamics": {"method": "Our harmonic sums over the same r²SCAN+rVV10 modes of our DFT code, at constant volume.", "known_error": "They weren't checked against measurements. They leave out anharmonicity, expansion, the glass transition and the configurational entropy.", "heat_capacity_j_per_g_k": {"100 K": 0.152, "150 K": 0.22, "200 K": 0.271, "250 K": 0.308, "300 K": 0.334, "400 K": 0.366, "500 K": 0.384, "600 K": 0.395}, "vibrational_entropy_at_300_k_j_per_k_and_mole_of_atoms": 22.7, "zero_point_energy_mev_per_atom": 61.2}, "vibrations": {"method": "Our sums over the same harmonic r²SCAN+rVV10 modes and Allen–Feldman diffusivities of our DFT code, with the cells pooled. A participation ratio is 1 where all atoms share a mode's energy equally.", "known_error": "They weren't checked against measurements. In four cells of various glasses, VASP's wavenumbers agreed within about 5 cm⁻¹ (root mean square). So small a cell describes the lowest band poorly, and overstates a localised mode's participation ratio.", "columns": ["per cent of the modes", "their mean diffusivity in mm²/s", "per cent of the conductivity at 300 K", "their mean participation ratio at Γ", "per cent of the infrared intensity at Γ, by the Born charges of every cell"], "by_wavenumber_per_cm": {"0 to 50": [3.4, 0.535, 7.3, 0.15, 0.3], "50 to 100": [10.7, 0.322, 13.7, 0.19, 1.5], "100 to 150": [9.0, 0.301, 10.6, 0.33, 3.1], "150 to 200": [9.1, 0.313, 10.9, 0.38, 4.7], "200 to 250": [8.9, 0.315, 10.3, 0.39, 7.9], "250 to 300": [8.3, 0.314, 9.1, 0.4, 12.0], "300 to 350": [7.7, 0.313, 7.9, 0.37, 13.4], "350 to 400": [7.3, 0.303, 6.9, 0.35, 12.3], "400 to 450": [7.2, 0.302, 6.3, 0.34, 13.3], "450 to 500": [6.7, 0.28, 5.0, 0.3, 9.3], "500 to 550": [5.8, 0.296, 4.2, 0.28, 7.7], "550 to 600": [4.7, 0.299, 3.1, 0.27, 5.8], "600 to 650": [3.2, 0.311, 2.0, 0.26, 3.2], "650 to 700": [3.0, 0.288, 1.6, 0.24, 2.5], "700 to 750": [2.6, 0.206, 0.9, 0.16, 1.2], "750 to 800": [1.5, 0.102, 0.2, 0.09, 1.1], "800 to 850": [0.7, 0.032, 0.0, 0.05, 0.5], "850 to 900": [0.2, 0.027, 0.0, 0.03, 0.2]}}, "dielectric_response": {"method": "Perturbation theory in r²SCAN+rVV10 by our DFT code, on a shifted 2×2×2 mesh, with the ions' part from the harmonic modes at Γ. One soft mode can dominate that part in a cell, so these are medians over every cell.", "known_error": "These weren't themselves checked against measurements. In 356 oxide cells both constants were a median 2% above those of a method in VASP, whose static constant erred by about 25% against measured oxides. That one was 1.6 to 1.8 times too high for five of nine films with much La or Zr, and only 0.4 to 0.6 of the four highest measured constants, those of Nb₂O₅, SrTa₂O₆, LaLuO₃ and a bismuth borate.", "electronic_dielectric_constant": 5.02, "static_dielectric_constant": 26.8, "mean_born_charges_e": {"Bi": 4.23, "Nb": 5.77, "O": -2.64, "Zr": 5.23}}, "run_times": ["r²SCAN+rVV10 relaxation, perturbation theory with a field and Allen–Feldman sums in our DFT code, 6 runs (97 to 103 atoms): 587 to 846 s each on 16 vCPUs (AMD EPYC)."]}